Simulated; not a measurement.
{"formula": "BiAlO3", "space_group": "R3c", "property": "thermal expansion", "method": {"name": "the quasi-harmonic approximation to first order (Grüneisen's relation), by finite displacements in r²SCAN", "program": "The DFT code for the forces and stresses, with our own scripts for the phonons and their sums", "known_error": "In our test of r²SCAN on 31 insulators without moments, mostly simple and all bonded in three dimensions, the mean coefficient near 300 K was typically 9% from the measured one, and nine in ten were within 20%, while the seven whose axes were compared, all uniaxial, were typically 1 × 10⁻⁶/K off along an axis and 4 at worst, which a crystal that expands more may exceed."}, "notes": ["The phonons are frozen waves at 3 special wavevectors, in supercells of up to 40 atoms, with the crystal pulled and pushed by up to 0.8%.", "The modes and the stiffness are kept as at 0 K, so above 300 K a real crystal's coefficient usually rises further than these do.", "The full quasi-harmonic approximation, which lets the crystal soften as it swells, tends to overshoot in insulators. Here the full approximation takes each frequency as a straight line in the strain. In our test on seven cubic crystals, a fifth to a third of its rise over the first-order value came from that simplification.", "The listed modes are at the volume of 0 K, and their Grüneisen parameters are for pressure from all sides. A single mode's is less sure than a group's, above all at a low frequency.", "Left out are defects, melting and other changes of phase, and any anharmonicity beyond the modes' shift with strain.", "A mean coefficient is over the directions, and at one temperature unless a range is named. The bulk moduli are Reuss's bound. Those at 0 and 300 K are the static lattice's at those temperatures' volumes, so they have only the softening that comes from swelling. The modes are grouped by frequency, and their Grüneisen parameters are weighted by heat capacity. Those, the thermal pressures and any compliances are at the volume of 0 K with zero-point motion, and the mean coefficient is the thermal pressure over three times the modulus there.", "Wavevectors q are in the reciprocal axes of the conventional cell.", "The vibrations are calculated without spin–orbit coupling, which can shift them with such heavy atoms.", "The remaining notes are on the crystal's structure and ground state.", "The measured crystal that matches it was made under high pressure, and may be only metastable at normal pressure.", "A real form can lie above another if it is made at high pressure or temperature. DFT can also misrank two forms, as r²SCAN puts rutile above anatase, and hcp Co above bcc.", "With spin–orbit coupling a gap in r²SCAN is usually too narrow, so it needn't be nearer the real one than the gap without."], "caution": "The crystal's structure or ground state is in some doubt; see the notes after the results.", "values": {"mean_linear_expansion_at_300_K_1e-6_per_K": 7.6, "expansion_by_axis_at_300_K_1e-6_per_K": {"a": 7.5, "b": 7.5, "c": 7.8}, "thermal_pressure_by_axis_at_300_K_MPa_per_K": {"a": 3.3, "b": 3.3, "c": 2.3}, "compliances_at_0_K_per_TPa": {"S11 + S12": 2.48, "S13": -0.34, "S33": 4.35}, "mean_linear_expansion_by_temperature_1e-6_per_K": {"100 K": 3.9, "200 K": 6.3, "300 K": 7.6, "400 K": 8.3, "500 K": 8.6, "700 K": 9.0, "1000 K": 9.2, "1300 K": 9.3}, "mean_linear_expansion_from_300_to_1000_K_1e-6_per_K": 8.8, "fully_quasi_harmonic_expansion_at_300_K_1e-6_per_K": 8.0, "mean_gruneisen_parameter_at_300_K": 1.01, "mean_frequency_by_third_of_the_modes_cm-1": {"lowest": 138, "middle": 367, "highest": 568}, "gruneisen_parameter_by_third_of_the_modes": {"lowest": 1.3, "middle": 0.8, "highest": 0.8}, "part_of_mean_expansion_by_third_of_the_modes_1e-6_per_K": {"lowest": 4.1, "middle": 2.1, "highest": 1.4}, "thermal_pressure_at_300_K_MPa_per_K": 2.9, "zero_point_swelling_percent_of_volume": 0.62, "volume_at_300_K_Å3_per_atom": 11.25, "density_at_300_K_g_per_cm3": 8.38, "static_bulk_modulus_GPa": 130, "bulk_modulus_at_0_K_GPa": 126, "bulk_modulus_at_300_K_GPa": 122, "heat_capacity_at_constant_pressure_at_300_K_J_per_K_mol_atoms": 19.2, "specific_heat_at_300_K_J_per_g_K": 0.338, "calculated_wavevectors": [{"at": "q = (1/4, 0, 1/4)", "percent_of_zone": 25.0, "modes_as_cm-1_and_gruneisen_parameter": [[45, 1.9], [53, 1.4], [75, 4.7], [78, 3.3], [94, 1.2], [118, -0.2], [148, -0.5], [164, 3.3], [225, 0.62], [239, -0.28], [267, -0.62], [275, 0.23], [325, 1.81], [380, 0.11], [384, 1.1], [386, 1.83], [394, 1.17], [409, -0.09], [420, 1.69], [420, 0.41], [435, 0.36], [480, 0.63], [490, -0.19], [511, 0.89], [531, 0.28], [568, 0.93], [591, 1.66], [609, 0.68], [690, 1.04], [733, 0.86]]}, {"at": "q = (0, 1/4, 5/4)", "percent_of_zone": 25.0, "modes_as_cm-1_and_gruneisen_parameter": [[55, 2.7], [64, 6.8], [70, 0.9], [75, 0.9], [119, 0.1], [123, 0.8], [191, 1.02], [231, 0.08], [236, 1.32], [267, 1.38], [271, 2.29], [298, 0.88], [315, 1.14], [346, 0.95], [375, 1.51], [378, 0.99], [394, 0.97], [399, 0.67], [428, -0.07], [434, -0.19], [453, 0.49], [453, 0.18], [520, 0.89], [551, 1.2], [555, 0.88], [576, 1.18], [587, 1.22], [613, 0.22], [684, 0.94], [709, 0.89]]}, {"at": "q = (1/4, 1/4, 3/4)", "percent_of_zone": 50.0, "modes_as_cm-1_and_gruneisen_parameter": [[59, 1.4], [67, 1.9], [80, 0.4], [86, 1.5], [104, 0.6], [117, 1.0], [183, 1.17], [219, 1.65], [234, 0.33], [269, 1.27], [287, 1.02], [313, 0.41], [334, 0.6], [345, 0.74], [377, 0.99], [380, 0.83], [391, 0.81], [401, 0.94], [417, 0.02], [439, 0.34], [443, -0.14], [471, 0.93], [503, 0.3], [542, 1.11], [561, 0.9], [573, 1.17], [585, 1.33], [606, 0.64], [687, 0.93], [711, 0.88]]}]}, "measured": ["Measured: density 8.201 g/cm³ (perovskite, from unit-cell volume)."], "structure": {"cell": {"a": 5.373, "c": 13.358}, "sites": [["Bi", "6a", 0, 0, 0], ["Al", "6a", 0, 0, 0.2241], ["O", "18b", 0.1352, 0.3445, 0.295]], "relaxed_in": "r²SCAN", "starting_structure": "a measured one from the Crystallography Open Database"}, "ground_state": {"method": "r²SCAN", "program": "dft", "energy_above_hull_meV_per_atom": 53, "magnetic_order": "none"}, "notes_on_the_results": {"notes": ["As a check, a set that samples the zone more coarsely (one special wavevector, in a supercell of 40 atoms) gives a mean coefficient of 7.5 × 10⁻⁶/K and a mean Grüneisen parameter of 1.00, both at 300 K. Along an axis the two sets' coefficients differ by up to 0.1 × 10⁻⁶/K. Both sets were chosen by the learned potentials PET-OMAD and PET-MAD, which give 6.5 and 8.3 × 10⁻⁶/K for the mean coefficient at 300 K, on structures that the potentials relaxed and DFT didn't.", "In the coarser set of wavevectors, the Grüneisen parameters of the groups of modes differ by up to 0.07, and their mean frequencies by up to 4%.", "Modes with a negative Grüneisen parameter cancel 2% of what the rest adds to the mean coefficient. In the coarser set that share is 2%.", "In DFT the crystal has no imaginary mode at the wavevectors that were calculated for these numbers, near the volume that zero-point motion gives it. It is stable throughout the zone in the learned potentials PET-OMAD, PET-MAD and PET-OMat, on structures that the potentials relaxed and DFT didn't.", "A separate calculation of its harmonic spectrum, by frozen waves, found no imaginary mode at its own wavevectors.", "The remaining notes are on the crystal's structure and ground state.", "Another structure of this formula, one built by analogy with a form of BiGaO₃, in space group Pcca, lies 7 meV per atom below the crystal.", "Without spin–orbit coupling, a wide gap in r²SCAN of an oxide of Bi is typically within about 10% of the measured edge of absorption."]}, "run_times": {"this_property": ["The learned potential PET-OMAD, relaxation, and quasi-harmonic phonons in supercells (10-atom unit cell): 60 s on 4 vCPUs (AMD EPYC).", "The learned potential PET-MAD, relaxation, and quasi-harmonic phonons in supercells (10-atom unit cell): 99 s on 4 vCPUs (AMD EPYC).", "The learned potential PET-OMat, relaxation, and quasi-harmonic phonons in supercells (10-atom unit cell): 77 s on 4 vCPUs (AMD EPYC).", "r²SCAN single point, 18 runs (10 atoms, 6×6×6 k-mesh): 8 to 18 s each on 4 vCPUs (Intel Xeon), summing to 3.8 min.", "r²SCAN single point, 60 runs (40 atoms, 24 k-points): 8 to 42 s each on 16 vCPUs, summing to 17 min.", "r²SCAN single point, 240 runs (40 atoms): from 66 s to 5.8 min (both of those: 30 k-points) on 4 vCPUs (Intel Xeon), summing to 10 h.", "Together these used 47 vCPU-hours."]}}